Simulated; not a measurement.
{"title": "The residual resistivity of Ru (hcp) with Br on sites of Ru, 3.1 for each 100 of all its sites", "composition, at.%": {"Ru": 96.9, "Br": 3.1}, "the perfect crystal": "Ru (hcp), P6_3/mmc (194)", "series": ["The residual resistivity of Ru (hcp) with Br on sites of Ru", "The residual resistivity of Ru (hcp) with defects, about 3 for each 100 of all the crystal's sites", "The residual resistivity of metals with Br on sites of the host, about 3 for each 100 of all the crystal's sites"], "method": "The Kubo–Greenwood formula, summed by our own script on the levels and velocities of plane-wave PAW DFT in VASP 6.6.1, in r²SCAN, PBEsol and LDA, all on structures that PBEsol relaxed at 400 eV on 2×2×2 k-points. Each method has one self-consistent run on each cell, on 8 other inequivalent k-points, at 400 eV, with a Gaussian smearing of 0.1 eV and the PBE PAW datasets Br and Ru. The runs have no spin, and no moments were tried. A periodic cell conducts perfectly by itself, so each one's conductivity, as a mean over directions, was summed with an added scattering rate η of 0.1 to 0.5 eV (a Lorentzian's half width), and fitted to 1/(ρ + aη) + cη. The result is the cells' mean ρ, and the extrapolation is our own. The atoms are at rest, so it leaves out phonons, as well as grain boundaries, surfaces, spin–orbit coupling and localisation beyond the cell.", "structures found by": "Three supercells of different shapes each had 192 Ru sites. In each, 6 random Ru atoms were replaced by Br. Each cell was shaken and relaxed on the learned potential PET-MAD, and PBEsol then relaxed its atoms and its cell. The disorder is frozen in, and wasn't annealed. We didn't calculate whether the crystal would hold so much, or would hold it in this form, so a real film may instead have other defects, clusters or a second phase.", "our tests": "We compared about 680 of our results with about 3 defects for each 100 sites, in PBEsol, with the dilute limit by another method and program, which they needn't match exactly. In hosts with ample carriers, about 530 defects with no spin gave a median of 0.99 times that limit, with four fifths between 0.78 and 1.22 times, and all between 0.3 and 2.5. Another 70 weak scatterers, whose limit is under 5 µΩ·cm, gave 0.8 to 2.3 times, and 34 that were run with spin 0.2 to 1.9. In semimetals and other hosts with few carriers, 46 gave 0.1 to 3.3 times. That leaves out the cases that we call unresolved and ten whose guests lay in another place, and no larger amount was compared. The functionals share these errors, so their spread is no bound on them.", "lab check": "This method narrowly passed its lab check on crystals. r²SCAN (or PBEsol, for three with moments) was off by a factor of 1.32 on average, where our limit for passing is 1.35, against the measured residual resistivities of 21 crystals with 2 to 26% of vacancies or solutes. It gave 0.6 to 1.3 times the measured value, but 3.5 times for one nitride whose perfect crystal is unstable. It put in the right order all ten pairs that differ only in amount, and whose measured values differ by over 20%. None had interstitials or exchanged atoms, and none was of NiAl, TiN, Ru, Mo, Rh or Ir.", "results": {"r²SCAN": {"the residual resistivity, in µΩ·cm": 30.8, "the same from each cell alone, µΩ·cm": [29.1, 30.4, 33.0], "the same from η of 0.2 to 0.6 eV, µΩ·cm": 31.5, "the same for the perfect crystal, which should give zero, µΩ·cm": 0.3, "states at the Fermi level, per eV and atom": 0.79, "the perfect crystal's states there": 0.83}, "PBEsol": {"the residual resistivity, in µΩ·cm": 30.7, "the same from each cell alone, µΩ·cm": [29.1, 30.2, 32.7], "the same from η of 0.2 to 0.6 eV, µΩ·cm": 31.4, "the same for the perfect crystal, which should give zero, µΩ·cm": 0.3, "states at the Fermi level, per eV and atom": 0.82, "the perfect crystal's states there": 0.85}, "LDA": {"the residual resistivity, in µΩ·cm": 30.3, "the same from each cell alone, µΩ·cm": [28.7, 29.8, 32.3], "the same from η of 0.2 to 0.6 eV, µΩ·cm": 31.0, "the same for the perfect crystal, which should give zero, µΩ·cm": 0.3, "states at the Fermi level, per eV and atom": 0.82, "the perfect crystal's states there": 0.86}}, "the methods' range, as % of their mean": 2, "the resistivity over the number of defects for each 100 of all the sites, µΩ·cm": {"r²SCAN": 9.9, "PBEsol": 9.8, "LDA": 9.7}, "each element's rough share of the states at the Fermi level within the atoms' spheres, in r²SCAN, %": {"Ru": 99, "Br": 1}, "the relaxed cells, in PBEsol": {"density, g/cm³": 12.5, "the perfect crystal's density, g/cm³": 12.7, "swelling over the perfect crystal with as many sites, % by volume (unsure by 0.5 points or more)": 1.2, "the largest principal strain of any cell against the perfect crystal, at equal volumes, % (unsure by up to 2 points)": 0.1, "rms move of the atoms from their sites, Å": 0.06, "shortest and typical distance from an atom of the first element to the nearest of the second, Å": {"Br–Br": [2.98, 3.65], "Br–Ru": [2.44, 2.54], "Ru–Ru": [2.52, 2.6]}}, "the first cell": {"vectors, Å": [[5.392, -9.336, -8.515], [10.778, -0.001, 8.512], [-5.394, -9.34, 8.518]], "atoms, Å": [["Br", 0.02, -7.8, 1.26], ["Br", 6.78, -8.28, -1.02], ["Br", 6.74, -10.41, -3.13], ["Br", 5.31, -1.57, 3.0], ["Br", 7.96, -3.01, 5.08], ["Br", 1.21, -3.87, -1.04], ["Ru", 1.35, -14.78, 1.06], ["Ru", 2.7, -15.55, 3.17], ["Ru", 0.0, -12.45, 1.06], ["Ru", 1.35, -13.22, 3.19], ["Ru", 0.0, -12.44, 5.3], ["Ru", 1.33, -13.22, 7.43], ["Ru", -1.34, -10.13, 5.31], ["Ru", -0.01, -10.9, 7.45], ["Ru", -2.71, -7.77, 5.33], ["Ru", -1.36, -8.57, 7.44], ["Ru", 2.7, -17.1, 1.04], ["Ru", 4.01, -17.81, 3.19], ["Ru", 4.04, -14.78, 5.31], ["Ru", 5.39, -15.56, 7.45], ["Ru", 2.69, -12.44, 1.07], ["Ru", 4.04, -13.23, 3.19], ["Ru", 2.7, -12.45, 5.32], ["Ru", 4.05, -13.23, 7.44], ["Ru", 1.37, -10.18, 1.07], ["Ru", 2.7, -10.9, 3.21], ["Ru", 1.35, -10.13, 5.33], ["Ru", 2.71, -10.9, 7.44], ["Ru", 1.39, -10.09, 9.52], ["Ru", 2.77, -10.83, 11.65], ["Ru", 1.39, -8.59, 3.25], ["Ru", -0.01, -7.78, 5.32], ["Ru", 1.35, -8.55, 7.44], ["Ru", 0.01, -7.78, 9.57], ["Ru", 1.38, -8.5, 11.7], ["Ru", -1.36, -5.44, 5.34], ["Ru", -0.01, -6.23, 7.46], ["Ru", 4.04, -14.79, 1.06], ["Ru", 5.39, -15.55, 3.19], ["Ru", 2.69, -12.45, -3.2], ["Ru", 4.04, -13.23, -1.04], ["Ru", 6.74, -14.77, 5.32], ["Ru", 8.09, -15.55, 7.45], ["Ru", 5.39, -12.47, 1.1], ["Ru", 6.74, -13.23, 3.2], ["Ru", 5.39, -12.45, 5.32], ["Ru", 6.74, -13.23, 7.46], ["Ru", 5.39, -12.45, 9.56], ["Ru", 6.75, -13.23, 11.7], ["Ru", 3.97, -10.1, -3.19], ["Ru", 5.33, -10.96, -1.0], ["Ru", 4.04, -10.12, 1.07], ["Ru", 5.38, -10.9, 3.21], ["Ru", 4.05, -10.12, 5.32], ["Ru", 5.39, -10.89, 7.45], ["Ru", 4.05, -10.11, 9.55], ["Ru", 5.37, -10.89, 11.7], ["Ru", 2.7, -7.78, -3.22], ["Ru", 3.97, -8.57, -1.08], ["Ru", 2.75, -7.79, 1.08], ["Ru", 4.04, -8.58, 3.21], ["Ru", 2.7, -7.79, 5.34], ["Ru", 4.04, -8.56, 7.45], ["Ru", 2.7, -7.78, 9.57], ["Ru", 4.04, -8.55, 11.7], ["Ru", 8.1, -17.11, 5.34], ["Ru", 9.44, -17.89, 7.47], ["Ru", 1.4, -5.41, 1.09], ["Ru", 2.7, -6.22, 3.2], ["Ru", 1.35, -5.46, 5.35], ["Ru", 2.69, -6.24, 7.46], ["Ru", 6.74, -14.79, 1.07], ["Ru", 8.08, -15.57, 3.2], ["Ru", -0.04, -3.1, 1.11], ["Ru", 1.35, -3.88, 3.2], ["Ru", 5.34, -12.51, -3.18], ["Ru", 6.73, -13.22, -1.04], ["Ru", 9.42, -14.78, 9.57], ["Ru", -0.01, -15.54, 3.16], ["Ru", 8.09, -12.46, 5.32], ["Ru", 9.43, -13.23, 7.44], ["Ru", 8.09, -12.43, 9.57], ["Ru", -1.34, -13.22, 3.18], ["Ru", 6.74, -10.16, 1.12], ["Ru", 8.09, -10.9, 3.21], ["Ru", 6.73, -10.13, 5.32], ["Ru", 8.08, -10.9, 7.44], ["Ru", 6.74, -10.12, 9.58], ["Ru", 8.08, -10.89, 11.7], ["Ru", 6.74, -10.12, 13.84], ["Ru", -2.67, -10.85, 7.44], ["Ru", 5.34, -7.72, -3.27], ["Ru", 5.35, -7.79, 1.12], ["Ru", 6.74, -8.58, 3.18], ["Ru", 5.39, -7.78, 5.33], ["Ru", 6.73, -8.57, 7.44], ["Ru", 5.4, -7.79, 9.59], ["Ru", 6.74, -8.56, 11.71], ["Ru", 5.38, -7.79, 13.83], ["Ru", -4.05, -8.55, 7.45], ["Ru", 4.04, -5.45, -3.22], ["Ru", 5.36, -6.17, -1.08], ["Ru", 4.03, -5.44, 1.05], ["Ru", 5.39, -6.23, 3.2], ["Ru", 4.04, -5.46, 5.35], ["Ru", 5.38, -6.24, 7.47], ["Ru", 4.04, -5.46, 9.6], ["Ru", 5.39, -6.22, 11.72], ["Ru", 9.43, -14.78, 5.32], ["Ru", 10.78, -15.55, 7.44], ["Ru", -2.68, -12.44, 5.27], ["Ru", 4.11, -3.9, -1.1], ["Ru", 2.74, -3.1, 1.13], ["Ru", 4.03, -3.96, 3.21], ["Ru", 2.75, -3.2, 5.34], ["Ru", 4.02, -3.91, 7.5], ["Ru", 8.09, -12.47, 1.1], ["Ru", 9.44, -13.23, 3.21], ["Ru", 1.35, -0.77, 1.07], ["Ru", 2.64, -1.54, 3.19], ["Ru", 8.16, -10.96, -0.99], ["Ru", 0.0, -17.11, 1.05], ["Ru", 6.75, -8.52, -5.38], ["Ru", 10.77, -12.45, 5.33], ["Ru", 1.34, -13.23, -1.06], ["Ru", 9.44, -10.12, 1.08], ["Ru", 10.78, -10.89, 3.2], ["Ru", 9.43, -10.13, 5.31], ["Ru", 10.77, -10.88, 7.45], ["Ru", 9.4, -10.17, 9.56], ["Ru", 0.0, -10.89, 3.19], ["Ru", 8.14, -7.72, -3.24], ["Ru", 9.51, -8.58, -1.06], ["Ru", 8.12, -7.78, 1.1], ["Ru", 9.44, -8.57, 3.19], ["Ru", 8.08, -7.8, 5.31], ["Ru", 9.41, -8.57, 7.4], ["Ru", 8.01, -7.78, 9.58], ["Ru", -1.39, -8.58, 3.24], ["Ru", 1.35, -14.8, 5.3], ["Ru", 8.14, -6.15, -1.07], ["Ru", 6.75, -5.47, 1.04], ["Ru", 8.08, -6.22, 3.21], ["Ru", 6.71, -5.53, 5.33], ["Ru", 8.09, -6.23, 7.45], ["Ru", 6.73, -5.45, 9.6], ["Ru", 8.09, -6.23, 11.7], ["Ru", 12.13, -14.78, 5.33], ["Ru", 2.69, -15.55, -1.07], ["Ru", 5.4, -3.15, 1.02], ["Ru", 6.75, -4.01, 3.14], ["Ru", 5.33, -3.16, 5.42], ["Ru", 6.73, -3.93, 7.53], ["Ru", 10.77, -12.45, 1.1], ["Ru", 12.12, -13.23, 3.21], ["Ru", -1.39, -10.09, 9.54], ["Ru", 9.52, -10.08, -3.17], ["Ru", 10.8, -10.9, -1.06], ["Ru", 12.14, -10.13, 5.31], ["Ru", 2.69, -10.91, -1.06], ["Ru", 10.78, -7.79, 1.07], ["Ru", 12.13, -8.56, 3.18], ["Ru", 10.77, -7.78, 5.33], ["Ru", 1.38, -8.57, -1.13], ["Ru", 9.44, -5.45, 1.06], ["Ru", 10.78, -6.24, 3.17], ["Ru", 9.47, -5.51, 5.32], ["Ru", 10.74, -6.28, 7.44], ["Ru", 9.39, -5.38, 9.57], ["Ru", 0.0, -6.18, 3.25], ["Ru", 2.7, -12.45, 9.58], ["Ru", 9.48, -3.91, 3.13], ["Ru", 9.33, -3.9, 7.46], ["Ru", 8.08, -3.12, 9.58], ["Ru", -1.37, -3.9, 3.21], ["Ru", 6.72, -0.68, 5.4], ["Ru", 8.1, -1.53, 7.52], ["Ru", 12.12, -10.11, 1.08], ["Ru", 13.46, -10.89, 3.19], ["Ru", 5.41, -17.12, 5.32], ["Ru", 12.12, -8.54, -1.04], ["Ru", 13.48, -7.77, 1.06], ["Ru", 4.05, -8.55, -5.33], ["Ru", 6.74, -14.78, 9.56], ["Ru", 13.48, -6.22, 3.17], ["Ru", 12.12, -5.48, 5.25], ["Ru", 2.73, -6.29, -1.07], ["Ru", 10.83, -3.09, 5.29], ["Ru", 4.08, -10.05, 13.84], ["Ru", 10.73, -1.48, 7.44], ["Ru", 14.81, -10.09, 1.07], ["Ru", 5.37, -10.88, -5.37]]}, "run_times": ["relaxations with the learned potential PET-MAD, and not DFT, 4 runs (192 atoms): 36 to 48 s each on 4 vCPUs (AMD EPYC, Intel Xeon).", "PBEsol relaxation, in VASP, 5 runs (192 atoms): 1,174 to 5,108 s each on 32 vCPUs (AMD EPYC).", "r²SCAN single point with optical matrix elements, in VASP, 6 runs (192 atoms): 1,785 to 4,873 s each on 32 vCPUs (AMD EPYC, Intel Xeon).", "PBEsol single point with optical matrix elements, in VASP, 6 runs (192 atoms): 1,512 to 2,932 s each on 32 vCPUs (AMD EPYC, Intel Xeon).", "LDA single point with optical matrix elements, in VASP, 6 runs (192 atoms): 1,938 to 3,692 s each on 32 vCPUs (AMD EPYC)."]}